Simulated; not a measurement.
{"formula": "SrAlF5", "space_group": "P2_12_12_1", "property": "electric field gradients and quadrupole couplings", "method": {"name": "r²SCAN", "program": "dft", "known_error": "In our tests on 74 crystals, 83 quadrupole couplings of various elements lay typically 10% from the measured ones, and within 25% four times in five, though small ones can be far off."}, "notes": ["The gradients are for atoms at rest. Vzz is the tensor's principal value of largest size. A coupling is the size of eQVzz/h, for the isotope's tabulated quadrupole moment Q (Stone, IAEA, INDC(NDS)-0833, 2021). A site's number counts its element's sites in the structure's order.", "The remaining notes are on the crystal's structure and ground state.", "The gap of a halide in r²SCAN is typically 25 to 35% too narrow, by our tests."], "caution": "Some of these results are doubtful; see the notes after them.", "structure": {"cell": {"a": 4.859, "b": 5.343, "c": 13.197}, "sites": [["Sr", "4a", 0.237, 0.1539, 0.3439], ["Al", "4a", 0.1925, 0.147, 0.0884], ["F", "4a", 0.036, 0.8468, 0.4916], ["F", "4a", 0.0565, 0.8799, 0.027], ["F", "4a", 0.0779, 0.6448, 0.3181], ["F", "4a", 0.1099, 0.0419, 0.6724], ["F", "4a", 0.1829, 0.5766, 0.646]], "relaxed_in": "r²SCAN", "starting_structure": "a guess, made by putting other elements into another crystal's structure, and relaxing or resizing it with learned potentials"}, "values": {"sites": {"Sr": {"Vzz_1e21_V_per_m2": 3.18, "asymmetry": 0.67, "isotope": "87Sr", "quadrupole_coupling_size_MHz": 23.4, "highest_NQR_line_MHz": 3.76}, "Al": {"Vzz_1e21_V_per_m2": -1.56, "asymmetry": 0.07, "Vzz_axis": "towards a neighbouring F", "isotope": "27Al", "quadrupole_coupling_size_MHz": 5.54, "highest_NQR_line_MHz": 1.66}, "F1": {"Vzz_1e21_V_per_m2": 9.52, "asymmetry": 0.23}, "F2": {"Vzz_1e21_V_per_m2": 5.52, "asymmetry": 0.96}, "F3": {"Vzz_1e21_V_per_m2": 3.82, "asymmetry": 0.46}, "F4": {"Vzz_1e21_V_per_m2": 5.81, "asymmetry": 0.66}, "F5": {"Vzz_1e21_V_per_m2": 5.84, "asymmetry": 0.39}}}, "ground_state": {"method": "r²SCAN", "program": "dft", "energy_above_hull_meV_per_atom": 10, "magnetic_order": "none"}, "notes_on_the_results": {"notes": ["Among the atoms of Al, Vzz lies along 4 different directions.", "By Löwdin's projections, Al's p orbital along the axis of Vzz holds 0.38 electrons, and the two across it 0.37 each on average. These counts move charge from anions to cations, so they compare only between sites with like neighbours, and to about 0.03 electron. In our tests an imbalance of under 0.2 electron followed the gradient poorly.", "Where the asymmetry is near 1, Vzz's sign and axis say little.", "The remaining notes are on the crystal's structure and ground state.", "The crystal lies 10 meV per atom above another structure of this formula, a measured one (COD 1545625) in space group P2_1/c."]}, "run_times": {"this_property": ["r²SCAN single point with electric field gradients (28 atoms, 120 k-points): 14 s on 16 vCPUs (AMD EPYC).", "r²SCAN single point (28 atoms, 120 k-points): 20 s on 16 vCPUs (AMD EPYC).", "Together these used 9.1 vCPU-minutes."]}}